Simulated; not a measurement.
{"material": "ZrO2 with In on 12.5% of the cation sites and Ta on 12.5% of the cation sites, stress-free", "series": ["Fluorite oxides with 4 In on cation sites and 4 Ta on cation sites, in a cell of 32 formula units, stress-free: the host changes", "ZrO2 with 4 X on cation sites and 4 Ta on cation sites, in a cell of 32 formula units, stress-free: the element X changes", "ZrO2 with n In on cation sites and n Ta on cation sites, in a cell of 32 formula units, stress-free: the number n changes"], "method": "Plane-wave PAW DFT in our DFT code, with static nuclei, in a neutral periodic cell of 32 formula units, Zr24In4Ta4O64. Structures were searched with the learned potential PET-MAD, which also proposed the steps, and relaxed on r²SCAN+rVV10's forces at the k-point (¼, ¼, ¼). Values in r²SCAN, PBEsol and LDA are each relaxed again in that functional, on its own lattice, and HSE06's are single points on the r²SCAN+rVV10 structures. Energies, gaps and charges are taken on four k-points that include Γ, after a search for lower electronic states, which also tries spin in the main method, and in the others if the gap is narrow. A gap is between the last filled and the first empty level there, a defect's included. The smooth cutoff is centred at 570 eV, or 510 eV in HSE06. The cell's edges are free and its angles held. The polar phase's long axis is a, its polar and spacer layers alternate along b, and its polar axis is c. Space groups are those of the pure oxides. The starting state was tested for a plateau by relaxing its atoms further, towards 0.001 eV/Å, and then its cell if they moved, and any fall of over 0.5 meV per formula unit was kept. The reversed states and any minimum on a route weren't tested so. The cations are in one fixed quasi-random arrangement. Coordinations are Hoppe's effective ones, with their weighted bond lengths. The dopants' and vacancies' sites aren't searched again in the reversed state, so it can differ in energy. Uniform reversal is a climbing elastic band on which the rows of anions along c are held in step, as is the ions' net shift along a and b. The atoms are otherwise free. A barrier is its top over the starting state. That top wasn't tested for a second unstable direction, so a lower way may lie beside it. The polarisation is half the charge that a reversal moves along c, by Berry phases. Those phases, and the images' and the reversed state's energies, are at (¼, ¼, ¼). The steepest slope is the field along c at which the band's own path would run downhill throughout. Nothing is relaxed in a field, so it only estimates the intrinsic coercive field. Real films switch by nuclei and moving walls, at lower fields. The free path holds no atoms, and its barrier depends on the cell's size. It was searched with PET-MAD, on which its way between the saddles rests. The other methods have only the saddle that is highest in the main one.", "known_errors": ["The checks against measurements give mean differences, for r²SCAN+rVV10 unless another method is named. Our marks were set beforehand. A value's is in brackets, and changes between compositions or stresses have to be within 50% of their size, with 80% going the right way.", "The polarisation by the tetragonal route, against spontaneous ones inferred from Y-doped HfO2 films: 12% off on 3 values (mark 20%). This met our marks.", "That polarisation, against √3 times the remanent one of (111) HfO2 films with Ce, Y or Zr: 2.1 times as large on 5 values (mark 20%); the changes are 46% off; 2 of 2 go the right way. This missed our marks. A remanent value counts only the part of a film that is polar and switches.", "The steepest slope of a uniform reversal's energy against its polarisation, on the route where it's least, against the coercive fields along c of (111) HfO2 films with Ce, Y or Zr: 7.7 times as large on 5 values (mark 50%). This missed our marks. Films switch by nuclei and moving walls.", "Barriers have no measured values. Other dopants weren't checked, nor the effects of vacancies or strain.", "VASP's r²SCAN+rVV10 differs by 4% on 22 barriers (of 74 meV per formula unit on average).", "In undoped crystals, on 24 barriers (of 106 meV per formula unit on average), the differences from the RPA are 5% for r²SCAN+rVV10, 7% for r²SCAN, 5% for PBEsol, 9% for LDA and 12% for HSE06.", "The free path is searched twice, the second time harder, and the lower sound one is kept. ", "Our DFT code warns that the Berry phases' mesh is coarse, but 2×2×4 k-points changed 15 polarisations by 0.3% at most.", "Another quasi-random arrangement of the dopants changed 48 uniform barriers by 11% on average, and 37 meV per formula unit at most."], "starting_state": {"r²SCAN+rVV10": {"a_b_c_A": [5.267, 5.041, 5.077], "volume_per_cation_site_A3": 33.7, "by_element": {"In": {"coordination": 6.5, "bond_A": 2.195, "bader_charge_e": 2.03}, "Zr": {"coordination": 6.7, "bond_A": 2.144, "bader_charge_e": 2.69}, "Ta": {"coordination": 6.5, "bond_A": 2.039, "bader_charge_e": 3.04}, "O": {"coordination": 3.3, "bond_A": 2.13, "bader_charge_e": -1.33}}, "mean_anion_shifts_from_fluorite_A": {"tetragonal_along_a": 0.365, "polar_along_c": 0.283, "antipolar_along_c": 0.286}}, "gap_eV": {"r²SCAN+rVV10": 4.08, "HSE06": 5.2}}, "uniform_reversal": {"by the tetragonal structure": {"motion": "The threefold oxygens go back through their fluorite sites, and the same layers end polar.", "barrier_meV_per_formula_unit": {"r²SCAN+rVV10": 45.8, "r²SCAN": 42.1, "PBEsol": 43.9, "LDA": 44.4, "HSE06": 43.1}, "polarisation_uC_per_cm2": {"r²SCAN+rVV10": 52.7, "r²SCAN": 49.7, "PBEsol": 53.0, "LDA": 55.7}, "steepest_slope_as_a_field_there_and_back_MV_per_cm": {"r²SCAN+rVV10": [10.3, 9.9], "r²SCAN": [9.2, 9.3], "PBEsol": [10.3, 10.1], "LDA": [10.9, 10.0]}, "reversed_state's_energy_meV_per_formula_unit": {"r²SCAN+rVV10": 0.2, "r²SCAN": 0.1, "PBEsol": 0.4, "LDA": 0.5}, "r²SCAN+rVV10": {"band": "It began as a straight one by the undistorted tetragonal structure, since a band by way of the relaxed tetragonal minimum was higher.", "anions'_mean_travel_against_the_cations_A": 0.564, "effective_charge_of_an_anion_over_that_travel_e": -1.97, "images": {"charge_switched_uC_per_cm2": [0.0, 7.6, 15.1, 23.8, 35.1, 45.4, 58.3, 68.7, 75.5, 83.1, 90.6, 98.0, 105.4], "energy_meV_per_formula_unit": [0.0, 6.1, 20.8, 37.8, 45.8, 42.6, 41.2, 43.5, 42.3, 34.6, 20.1, 6.2, 0.2], "largest_force_left_eV_per_A": 0.04}}, "top": {"r²SCAN+rVV10": {"a_b_c_A": [5.266, 5.077, 5.076], "volume_per_cation_site_A3": 33.93, "by_element": {"In": {"coordination": 5.9, "bond_A": 2.178, "bader_charge_e": 2.03}, "Zr": {"coordination": 6.2, "bond_A": 2.133, "bader_charge_e": 2.69}, "Ta": {"coordination": 5.1, "bond_A": 1.981, "bader_charge_e": 3.02}, "O": {"coordination": 3.0, "bond_A": 2.113, "bader_charge_e": -1.32}}, "mean_anion_shifts_from_fluorite_A": {"tetragonal_along_a": 0.323, "polar_along_c": 0.09, "antipolar_along_c": 0.082}}, "gap_eV": {"r²SCAN+rVV10": 4.26, "HSE06": 5.38}}}, "with the layers changing roles": {"motion": "The spacer layers turn polar as the polar ones turn into spacers. Halfway is the Pbcn structure, or the tetragonal one where the antipolar shift vanishes.", "barrier_meV_per_formula_unit": {"r²SCAN+rVV10": 65.2, "r²SCAN": 40.5, "PBEsol": 65.3, "HSE06": 27.0}, "HSE06_along_the_band": {"about": "The r²SCAN+rVV10 top is image 8, where the start is 0. HSE06 was run on each inner image whose r²SCAN+rVV10 energy over the start is positive and exceeds 80% of HSE06's at that top, and its highest counts as its top. Its own path wasn't relaxed.", "energy_by_image_meV_per_formula_unit": {"2": 14.0, "3": 20.0, "4": 10.1, "5": -2.7, "6": -12.5, "7": 1.9, "8": 20.6, "9": 27.0, "10": 17.6}}, "another_way": "In r²SCAN+rVV10 this band keeps an antipolar shift halfway, as the Pbcn structure does. A second band to the same state, begun by the tetragonal structure, has a barrier of 46.1 meV per formula unit. So this route's other values aren't for the lowest way to that state.", "polarisation_uC_per_cm2": {"r²SCAN+rVV10": 53.2, "r²SCAN": 50.2, "PBEsol": 53.5, "LDA": 56.1}, "steepest_slope_as_a_field_there_and_back_MV_per_cm": {"r²SCAN+rVV10": [10.5, 10.8], "r²SCAN": [11.8, 7.8], "PBEsol": [10.6, 10.6]}, "reversed_state's_energy_meV_per_formula_unit": {"r²SCAN+rVV10": 0.0, "r²SCAN": 0.7, "PBEsol": 0.1, "LDA": -0.2}, "no_field": "In LDA the band takes another way, or is too irregular for one.", "antipolar_shift_near_halfway_A": {"r²SCAN+rVV10": 0.37, "r²SCAN": 0.38, "PBEsol": 0.37, "LDA": 0.01}, "r²SCAN+rVV10": {"anions'_mean_travel_against_the_cations_A": 0.571, "effective_charge_of_an_anion_over_that_travel_e": -1.96, "images": {"charge_switched_uC_per_cm2": [0.0, 10.4, 21.5, 32.6, 43.4, 47.7, 51.9, 55.6, 62.3, 72.6, 83.8, 95.9, 106.4], "energy_meV_per_formula_unit": [0.0, 10.2, 33.5, 54.3, 61.2, 59.4, 57.4, 61.1, 65.3, 57.3, 34.9, 10.1, 0.0], "largest_force_left_eV_per_A": 0.04}}, "top": {"r²SCAN+rVV10": {"a_b_c_A": [5.538, 5.022, 5.139], "volume_per_cation_site_A3": 35.73, "by_element": {"In": {"coordination": 5.8, "bond_A": 2.156, "bader_charge_e": 2.02}, "Zr": {"coordination": 5.7, "bond_A": 2.095, "bader_charge_e": 2.7}, "Ta": {"coordination": 5.5, "bond_A": 1.983, "bader_charge_e": 3.04}, "O": {"coordination": 2.8, "bond_A": 2.083, "bader_charge_e": -1.33}}, "mean_anion_shifts_from_fluorite_A": {"tetragonal_along_a": 0.483, "polar_along_c": -0.059, "antipolar_along_c": 0.297}}, "gap_eV": {"r²SCAN+rVV10": 4.48, "HSE06": 5.58}}}, "across the cation planes": {"motion": "The threefold oxygens go on through a plane of cations, by the Pbcm structure. That moves charge the opposite way to the other two routes.", "barrier_meV_per_formula_unit": {"r²SCAN+rVV10": 126.7, "r²SCAN": 138.6, "PBEsol": 129.3, "LDA": 125.9, "HSE06": 157.2}, "polarisation_uC_per_cm2": {"r²SCAN+rVV10": 67.6, "r²SCAN": 69.8, "PBEsol": 67.6, "LDA": 67.0}, "steepest_slope_as_a_field_there_and_back_MV_per_cm": {"r²SCAN+rVV10": [15.6, 13.9], "r²SCAN": [16.4, 14.6], "PBEsol": [16.3, 14.3], "LDA": [16.2, 14.3]}, "reversed_state's_energy_meV_per_formula_unit": {"r²SCAN+rVV10": 1.5, "r²SCAN": 1.9, "PBEsol": 1.7, "LDA": 1.3}, "r²SCAN+rVV10": {"anions'_mean_travel_against_the_cations_A": 0.702, "effective_charge_of_an_anion_over_that_travel_e": -2.02, "images": {"charge_switched_uC_per_cm2": [0.0, 8.5, 19.4, 32.8, 48.2, 66.7, 84.9, 101.5, 115.5, 126.6, 135.2], "energy_meV_per_formula_unit": [0.0, 8.0, 34.7, 78.1, 113.7, 126.4, 112.8, 76.3, 35.8, 9.3, 1.5], "largest_force_left_eV_per_A": 0.04}}, "top": {"r²SCAN+rVV10": {"a_b_c_A": [5.272, 4.986, 5.015], "volume_per_cation_site_A3": 32.96, "by_element": {"In": {"coordination": 5.9, "bond_A": 2.163, "bader_charge_e": 2.02}, "Zr": {"coordination": 6.3, "bond_A": 2.135, "bader_charge_e": 2.68}, "Ta": {"coordination": 6.0, "bond_A": 2.014, "bader_charge_e": 3.01}, "O": {"coordination": 3.0, "bond_A": 2.105, "bader_charge_e": -1.32}}, "mean_anion_shifts_from_fluorite_A": {"tetragonal_along_a": 0.367, "polar_along_c": 0.62, "antipolar_along_c": 0.619}}, "gap_eV": {"r²SCAN+rVV10": 4.08, "HSE06": 5.12}}}}, "easiest_uniform_route": {"r²SCAN+rVV10": "by the tetragonal structure or with the layers changing roles (within 2 meV)", "note": "r²SCAN+rVV10 counts the second band with the layers changing roles. The other methods have only the first bands."}, "lowest_free_path_found": {"search": "PET-MAD relaxed 14 paths, towards 3 reversed states. The one that was kept, by its r²SCAN+rVV10 top, began as the route by the tetragonal structure, taken as a moving front. It has 3 high summits in PET-MAD, of which r²SCAN+rVV10 refined 1. No path began from the second, lower band with the layers changing roles, which might have led to a lower one.", "barrier_meV_per_formula_unit": {"r²SCAN+rVV10": 36.2, "r²SCAN": 27.3, "PBEsol": 36.2, "LDA": 34.5, "HSE06": 28.9}, "r²SCAN+rVV10": {"barrier_eV_per_cell": 1.16, "barrier_over_the_lowest_uniform_one": 0.79, "rows_of_oxygen_at_the_top": {"under a fifth of the way": 0, "on their way": 8, "over four fifths of the way": 0}}, "top": {"r²SCAN+rVV10": {"a_b_c_A": [5.285, 5.079, 5.086], "volume_per_cation_site_A3": 34.13, "by_element": {"In": {"coordination": 5.6, "bond_A": 2.149, "bader_charge_e": 2.02}, "Zr": {"coordination": 6.3, "bond_A": 2.135, "bader_charge_e": 2.7}, "Ta": {"coordination": 5.3, "bond_A": 1.972, "bader_charge_e": 3.02}, "O": {"coordination": 3.0, "bond_A": 2.109, "bader_charge_e": -1.33}}, "mean_anion_shifts_from_fluorite_A": {"tetragonal_along_a": 0.338, "polar_along_c": -0.058, "antipolar_along_c": -0.107}}, "gap_eV": {"r²SCAN+rVV10": 4.37, "HSE06": 5.48}}}, "changes": {"from": "ZrO2, stress-free", "the barrier to uniform reversal by the tetragonal structure, in meV per formula unit": {"r²SCAN+rVV10": 3.6, "r²SCAN": 1.3, "PBEsol": 2.4, "LDA": 5.4, "HSE06": 2.0, "methods_agree_on_the_sign": "too close to tell"}, "the barrier to uniform reversal with the layers changing roles, in meV per formula unit": {"r²SCAN+rVV10": -43.9, "r²SCAN": -38.7, "PBEsol": -42.7, "HSE06": -32.5, "methods_agree_on_the_sign": "yes among these, but there is no value in LDA", "note": "The other case's record lists a doubt on this."}, "the barrier to uniform reversal across the cation planes, in meV per formula unit": {"r²SCAN+rVV10": -2.4, "r²SCAN": -3.8, "PBEsol": -5.5, "LDA": -4.8, "HSE06": -6.6, "methods_agree_on_the_sign": "yes"}, "the barrier on the lowest free path found, in meV per formula unit": {"r²SCAN+rVV10": -6.0, "r²SCAN": -13.5, "PBEsol": -5.4, "LDA": -3.8, "HSE06": -12.0, "methods_agree_on_the_sign": "yes", "note": "The two paths differ in kind, as only one has its rows in step at its top."}, "the polarisation that reverses by the tetragonal structure, in μC/cm²": {"r²SCAN+rVV10": -1.0, "r²SCAN": -2.0, "PBEsol": -1.5, "LDA": -0.7, "methods_agree_on_the_sign": "yes"}, "the polarisation that reverses across the cation planes, in μC/cm²": {"r²SCAN+rVV10": 1.1, "r²SCAN": 2.0, "PBEsol": 1.4, "LDA": 0.9, "methods_agree_on_the_sign": "yes"}}, "r²SCAN+rVV10_structure_at_the_top_by_the_tetragonal_structure": {"cell_A": [[10.533, 0.0, 0.0], [0.0, 10.154, 0.0], [0.0, 0.0, 10.152]], "fractional_positions": {"In": "0.0074 0.9990 0.0174; 0.4982 0.2560 0.2648; 0.5127 0.4959 0.5103; 0.7583 0.7569 0.0110", "Zr": "0.0030 0.0014 0.5153; 0.9963 0.2430 0.2644; 0.0022 0.2450 0.7689; 0.0052 0.4992 0.0142; 0.0012 0.4990 0.5160; 0.9956 0.7477 0.2618; 0.9941 0.7513 0.7663; 0.2462 0.0053 0.2627; 0.2434 0.9970 0.7635; 0.2594 0.2428 0.0105; 0.2577 0.2438 0.5133; 0.2428 0.4994 0.7621; 0.2566 0.7508 0.0191; 0.2515 0.7459 0.5097; 0.5043 0.0064 0.0150; 0.5106 0.0052 0.5056; 0.4937 0.2437 0.7584; 0.5000 0.5077 0.0119; 0.5001 0.7535 0.2641; 0.7447 0.0066 0.2557; 0.7485 0.0009 0.7707; 0.7546 0.2486 0.0088; 0.7571 0.2448 0.5124; 0.7560 0.7470 0.5102", "Ta": "0.2403 0.4972 0.2694; 0.4858 0.7463 0.7594; 0.7415 0.5069 0.2533; 0.7465 0.5035 0.7602", "O": "0.1500 0.1352 0.1432; 0.1040 0.1294 0.3896; 0.1500 0.1237 0.6371; 0.1104 0.1294 0.8883; 0.0863 0.3883 0.1609; 0.1609 0.3840 0.3976; 0.0927 0.3788 0.6487; 0.1589 0.3824 0.9032; 0.1584 0.6216 0.1440; 0.0971 0.6231 0.3869; 0.1498 0.6247 0.6359; 0.0946 0.6283 0.8905; 0.1028 0.8757 0.1568; 0.1598 0.8864 0.4080; 0.0893 0.8833 0.6565; 0.1602 0.8773 0.9020; 0.3964 0.1347 0.1353; 0.3545 0.1107 0.3951; 0.3997 0.1102 0.6394; 0.3553 0.1124 0.8886; 0.3309 0.3906 0.1490; 0.3988 0.3676 0.4040; 0.3377 0.3539 0.6642; 0.4154 0.3586 0.9101; 0.4065 0.6369 0.1339; 0.3392 0.6181 0.3774; 0.4049 0.6155 0.6444; 0.3439 0.6168 0.8910; 0.3490 0.8825 0.1429; 0.4091 0.8596 0.4075; 0.3349 0.8493 0.6615; 0.4123 0.8586 0.8957; 0.6490 0.1315 0.1326; 0.6090 0.1380 0.3909; 0.6494 0.1166 0.6366; 0.6040 0.1427 0.8911; 0.5924 0.3995 0.1550; 0.6763 0.3915 0.3940; 0.6008 0.3738 0.6525; 0.6674 0.4026 0.9007; 0.6548 0.6330 0.1401; 0.6039 0.6347 0.3877; 0.6586 0.6224 0.6464; 0.5861 0.6385 0.8798; 0.5913 0.8924 0.1581; 0.6618 0.8889 0.4043; 0.5811 0.8635 0.6507; 0.6519 0.8958 0.9054; 0.8939 0.1263 0.1378; 0.8545 0.1074 0.3930; 0.9015 0.1316 0.6372; 0.8513 0.1275 0.8839; 0.8341 0.3729 0.1588; 0.9175 0.3487 0.4149; 0.8408 0.3812 0.6557; 0.9117 0.3633 0.9062; 0.9009 0.6125 0.1452; 0.8436 0.6033 0.3871; 0.9000 0.6252 0.6375; 0.8428 0.6124 0.8823; 0.8468 0.8648 0.1639; 0.9152 0.8475 0.4146; 0.8376 0.8726 0.6487; 0.9026 0.8711 0.8958"}}, "notes_on_the_results": {"doubts": ["In LDA the band with the layers changing roles settled on another way than in r²SCAN+rVV10, so its top (44.8 meV per formula unit) isn't counted as this route's barrier."]}, "run_times": ["tighter r²SCAN+rVV10 relaxations of the phases in our DFT code, 15 runs (96 atoms): 81 to 159 s each on 8 vCPUs (Intel Xeon).", "one route's r²SCAN+rVV10 relaxations and elastic bands in our DFT code, with starts and steps from PET-MAD, 5 runs (96 atoms): 444 to 1,226 s each on 8 vCPUs (AMD EPYC, Intel Xeon).", "a search for paths with PET-MAD, and its r²SCAN+rVV10 saddles in our DFT code, 2 runs (96 atoms): 1,449 to 2,208 s each on 16 vCPUs (AMD EPYC).", "r²SCAN+rVV10 single points in our DFT code, with a search for lower electronic states and Bader charges (96 atoms): 1,539 s on 8 vCPUs (AMD EPYC 9755).", "the phases, bands and saddle relaxed again in r²SCAN, in our DFT code, with steps from PET-MAD (96 atoms): 2,156 s on 8 vCPUs (AMD EPYC 9755).", "tighter r²SCAN relaxations of the phases in our DFT code (96 atoms): 295 s on 8 vCPUs (AMD EPYC 9755).", "r²SCAN single points in our DFT code, with a search for lower electronic states (96 atoms): 866 s on 8 vCPUs (AMD EPYC 9755).", "the phases, bands and saddle relaxed again in PBEsol, in our DFT code, with steps from PET-MAD (96 atoms): 1,257 s on 8 vCPUs (AMD EPYC 9755).", "tighter PBEsol relaxations of the phases in our DFT code (96 atoms): 206 s on 8 vCPUs (AMD EPYC 9755).", "PBEsol single points in our DFT code, with a search for lower electronic states (96 atoms): 212 s on 8 vCPUs (AMD EPYC 9755).", "the phases, bands and saddle relaxed again in LDA, in our DFT code, with steps from PET-MAD (96 atoms): 2,448 s on 8 vCPUs (AMD EPYC 9755).", "tighter LDA relaxations of the phases in our DFT code (96 atoms): 182 s on 8 vCPUs (AMD EPYC 9755).", "LDA single points in our DFT code, with a search for lower electronic states (96 atoms): 182 s on 8 vCPUs (AMD EPYC 9755).", "HSE06 single points in our DFT code, with a search for lower electronic states, 2 runs (96 atoms): 67 to 83 s each on one H100.", "r²SCAN+rVV10 single points in our DFT code, with a search for lower electronic states and Berry phases (96 atoms): 1,086 s on 8 vCPUs (AMD EPYC).", "r²SCAN single points in our DFT code, with a search for lower electronic states and Berry phases (96 atoms): 2,668 s on 8 vCPUs (AMD EPYC 9755).", "PBEsol single points in our DFT code, with a search for lower electronic states and Berry phases (96 atoms): 585 s on 8 vCPUs (AMD EPYC 9755).", "LDA single points in our DFT code, with a search for lower electronic states and Berry phases (96 atoms): 497 s on 8 vCPUs (AMD EPYC 9755).", "r²SCAN+rVV10 single points in our DFT code, with a search for lower electronic states, 3 runs (96 atoms): 148 to 228 s each on 16 vCPUs (AMD EPYC, Intel Xeon)."]}